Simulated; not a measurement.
{"formula": "Si", "space_group": "P6_3/mmc", "property": "point defect", "of": {"defect": "In on Si's site"}, "method": {"name": "HSE06 supercell at one k-point, with the atoms held where r²SCAN left them after a search in PBEsol, and corrected for its size", "program": "VASP 6.6.1, with our DFT code for the band gap and the permittivities, and pydefect 0.10.1 for the correction", "known_error": "Only two deep acceptors' levels were checked, which were 0.06 and 0.13 eV deeper than measured."}, "notes": ["Charges from +1 to −1 were calculated, in a supercell of 48 atoms whose images lie 9.9 Å apart. There, at one mean-value k-point, away from Γ, VASP relaxed seven defect structures with PBEsol, and then, with r²SCAN, the best at each charge that the defect held. A relaxation stops, often at its first step in the second functional, once it is predicted to gain under 4 meV more in the first or 8 meV in the second, and that gain is counted. One that runs out of steps may have up to 50 meV left. The size correction (after Kumagai and Oba) uses a static permittivity of 11.4 to 12.3 by axis.", "Only the nearest neighbours are listed, so longer bonds may be left out.", "A shallow level's depth isn't the hybrid's own, since the model takes its mass and permittivity from the study in r²SCAN."], "caution": "The crystal's structure or ground state is in some doubt; see the notes after the results.", "structure": {"cell": {"a": 3.833, "c": 6.341}, "sites": [["Si", "4f", "1/3", "2/3", 0.0631]], "relaxed_in": "r²SCAN", "starting_structure": "a calculated one from the Materials Project"}, "values": {"host_band_gap_eV": 0.97, "stable_charges": [0, -1], "transition_levels": [{"charges": "0/-1", "above_valence_band_eV": 0.04, "below_conduction_band_eV": 0.93, "kind": "shallow acceptor"}]}, "measured": ["Measured on Si (Fd-3m): defect level above the valence band 0.16 eV (for In, 300 K, acceptor).", "Measured on Si (diamond, Fd-3m): defect level above the valence band 0.16 eV (for In, acceptor).", "Measured on Si (Fd-3m): defect level above the valence band 0.155 eV (for In, acceptor, substitutional)."], "ground_state": {"method": "r²SCAN", "program": "our DFT code", "energy_above_hull_meV_per_atom": 13, "magnetic_order": "none"}, "notes_on_the_results": {"notes": ["VASP then ran HSE06 on two of the defect's structures and on the perfect cell, with the atoms held. Those are the states that were stable in r²SCAN or might become so, and the hybrid hasn't tested any other charge. The valence-band top is the perfect cell's highest level, moved by r²SCAN's step from its k-point to the true top, and the gap of 1.0 eV is HSE06's by our DFT code.", "As the Fermi level rises through the gap, the defect's charge goes from 0 to −1. (0/−1) is shallow: no deeper state of its hole was found, and a hydrogen-like model with a calculated band mass of 0.39 free-electron masses binds it by roughly 0.039 eV. No positive state was found to be stable in the gap.", "Counting from the valence-band top, the study from r²SCAN's energies, in the same gap, has (0/−1) shallow, about 0.039 eV from the valence-band top by a hydrogen-like model.", "At a charge of −1, it has 4 Si at 2.51 Å, where Si had 4 Si at 2.36 Å.", "The remaining notes are on the crystal's structure and ground state.", "Another structure of this formula, a measured one (COD 4104917) in space group Fd-3m, lies 13 meV per atom below the crystal.", "At its size, the gap in r²SCAN is typically 20 to 40% too narrow, by our tests, and can be under half the real one."]}, "run_times": {"this_property": ["Our DFT code, r²SCAN single point (4 atoms, 144 k-points): 10 s on 4 vCPUs (Intel Xeon).", "Our DFT code, HSE06 single point with band energies (4 atoms, 245 k-points, bands at 2 k-points): 12 s on 16 vCPUs (AMD EPYC).", "Our DFT code, r²SCAN single point with band energies (4 atoms, 320 k-points, bands at 4 k-points): 13 s on 4 vCPUs (Intel Xeon).", "Our DFT code, r²SCAN DFPT Γ-point phonons, permittivity and Born charges with their ground state (4 atoms, 320 k-points, 1,568-point k-mesh for the density and further k-points of its own for the field's response): 2.9 min on 4 vCPUs (Intel Xeon).", "pydefect, finite-size charge corrections, 8 runs: 1 to 2 s each on 4 vCPUs, summing to 11 s.", "Its runs, timed or not, include those on the perfect crystal, and the semilocal search for the defect's structures."]}}